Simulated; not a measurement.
{"material": "amorphous SiO₂/largely crystalline HfO₂ with an oxide layer of 75% Y and 25% Sc", "family": "dipole layers between amorphous silica and largely crystalline hafnia", "design": {"dopant": "Y", "codopant": "Sc", "share": 25}, "added_cations_1e14_per_cm2": {"Sc": 1.81, "Y": 5.44}, "method": "Learned potentials made this structure. NEP89 quenched the two films, and PET-MAD relaxed them, and then, with every mass set to 25 u, melted the middle of the stack at 5000 K, held it at 3200 K for 4.5 ps, cooled it to 1400 K in 9 ps and then to 100 K, and relaxed it. r²SCAN at 500 eV (PAW, Γ point, dipole correction) then relaxed it for up to 12 steps, towards 0.12 eV/Å. Atoms tagged 0 stayed where the potentials put them, and those tagged 2 moved as one body. The undoped stacks' and crystalline oxides' values were calculated beforehand in the DFT code, with the same PAW files. A threshold shift is the vacuum step of a blank, which is the same stack with a layer of HfO₂, less this stack's.", "check_against_measurements": "This method missed its check: for six elements, differences between mean shifts were 0.32 V off, where 0.25 was allowed and predicting no change gives 0.44. That supports a large change's direction, and not its size. The other quantities are unchecked. Measured with Sc alone, in other stacks: −0.05 V for a whole film of its oxide, with fixed charge taken out (Adachi et al., ECS Transactions 11(4), 157, 2007). Measured with Y alone, in other stacks: −0.14 V for 0.1 nm of its oxide, and −0.22 V for 0.7 nm (Zheng et al., IEEE Transactions on Electron Devices, 2022).", "limits": "There is no silicon channel, gate metal or fixed charge, and the layer was put at the interface by hand. The potentials have no explicit long-range electrostatics. PET-MAD's energies favour large dipoles more than r²SCAN's do, so it probably exaggerates differences between layers. The slab's free faces can set its gap. The melt's height is fixed by an assumed volume for each oxide, which the added thickness mostly repeats.", "note": "This is one small glass. Its step scatters from glass to glass by 0.6 to 1.2 V, depending on the layer, so only the mean of many is a prediction. A state's shares are as the DFT code divides it among the atoms, and another division would give other shares.", "zero_of_the_shifts": "The blank only adds HfO₂ to HfO₂, which should shift nothing, yet its vacuum step lies 0.26 ± 0.05 V from that of the stack with no layer, for an unknown cause. So the zero of these shifts is unsure by about that much, and those from the blank were mostly more negative than the measured ones.", "threshold_shift_of_all_cells_V": {"mean": -0.371, "standard_error": 0.071, "cells": 128, "mean_from_the_stack_with_no_layer": -0.106}, "r2SCAN": {"vacuum_step_hafnia_less_silica_eV": -1.069, "slab_gap_eV": 3.823, "highest_filled_state_shares": {"O": 0.95, "Si": 0.0, "Hf": 0.05, "Sc": 0.0, "Y": 0.0}, "lowest_empty_state_shares": {"O": 0.25, "Si": 0.0, "Hf": 0.15, "Sc": 0.58, "Y": 0.02}, "threshold_shift_V": -0.539, "largest_force_left_eV_per_angstrom": 0.098, "dopants": {"Sc": {"effective_coordination_number": 4.14, "oxygen_bond_angstrom": 2.052, "share_of_its_oxygens_on_Si": 0.12, "share_of_its_oxygens_on_Hf": 0.88}, "Y": {"effective_coordination_number": 5.13, "oxygen_bond_angstrom": 2.249, "share_of_its_oxygens_on_Si": 0.6, "share_of_its_oxygens_on_Hf": 0.44}}, "Si_O_Si_bridges": 40, "oxygens_on_one_Si": 16, "O_O_bonds": 0}, "structure_from_the_learned_potentials": {"cell_angstrom": [10.5, 10.5, 29.0], "elements": "O O O Si O Si O Si O O O Si Si O Si O Si O O Si O O O Si Si O O O Si Si O Si O Si O Si O Si O Si O O Si O Si O O O O Si O O O O O O O O O O Si O Si O Si O O O O O Si O Hf Hf O Hf O O O O O O Hf O Hf Hf O Hf O Hf O O O O O Hf Hf Hf O O Hf O Hf O O O O Hf Hf O O O Hf O O O Hf O O Hf O O O Hf O O O O O O Hf O Hf O O O Hf O O Hf O O Hf O Sc O Y O Y O Sc Y O O O O Y O O Y O O O Y", "tags": "11101001101000111110100100000011100101010110010010110101001111001000111022211212212212111122111211121212112121212212112221222121211121221212122111111111111111111111", "positions_angstrom": [[4.355, 8.734, 11.478], [5.105, 4.022, 10.137], [4.569, 0.292, 9.764], [3.048, 6.274, 8.433], [6.078, 6.435, 10.131], [3.704, 4.766, 5.968], [3.866, 1.414, 7.479], [1.053, 8.236, 13.619], [0.391, 9.262, 12.491], [5.513, 8.206, 5.354], [6.707, 4.779, 12.098], [8.765, 9.824, 6.286], [5.03, 0.634, 8.295], [2.208, 0.648, 5.53], [3.628, 10.038, 10.835], [2.56, 3.135, 9.774], [5.705, 7.519, 8.917], [8.86, 7.76, 11.579], [8.592, 10.254, 11.786], [8.962, 6.721, 6.477], [3.43, 4.252, 12.143], [8.94, 5.704, 7.757], [10.147, 10.12, 5.442], [4.832, 0.537, 13.146], [7.987, 1.631, 8.273], [7.657, 6.452, 5.507], [0.04, 3.918, 8.914], [5.44, 9.821, 7.404], [5.764, 9.775, 5.797], [8.961, 4.293, 8.554], [3.239, 0.962, 16.101], [9.728, 9.113, 11.364], [0.718, 1.347, 9.19], [3.611, 1.467, 5.878], [2.461, 5.691, 5.365], [3.504, 4.244, 10.495], [8.666, 0.412, 7.476], [7.728, 1.114, 11.48], [1.766, 6.825, 7.612], [0.969, 10.247, 9.126], [6.324, 6.992, 7.551], [7.857, 4.455, 9.766], [8.541, 3.134, 13.772], [6.371, 1.542, 8.346], [6.106, 6.777, 5.945], [8.027, 7.012, 15.266], [8.414, 3.063, 7.624], [5.112, 5.533, 5.542], [2.23, 9.812, 10.058], [1.471, 6.856, 6.003], [6.47, 8.802, 9.438], [10.24, 9.435, 9.868], [4.819, 0.511, 5.202], [6.248, 0.465, 12.047], [8.879, 8.308, 6.882], [8.004, 2.339, 12.471], [3.632, 4.993, 7.589], [3.628, 3.132, 5.556], [2.117, 7.213, 13.056], [0.516, 2.976, 11.357], [9.316, 7.994, 15.474], [5.078, 1.863, 13.98], [1.202, 9.896, 5.948], [1.726, 8.403, 5.469], [6.455, 4.888, 10.494], [1.096, 9.805, 7.553], [4.09, 7.516, 8.632], [7.354, 10.024, 5.469], [7.411, 3.87, 14.733], [3.578, 0.6, 12.097], [0.935, 2.843, 9.835], [10.402, 6.494, 5.736], [4.122, 9.415, 23.364], [9.378, 9.41, 23.376], [5.268, 0.662, 23.798], [0.88, 7.27, 18.213], [4.929, 2.71, 19.105], [0.342, 2.41, 21.98], [6.809, 4.414, 20.109], [5.594, 5.914, 21.979], [5.264, 4.165, 23.794], [2.188, 8.866, 17.708], [4.118, 5.912, 23.364], [8.124, 2.41, 21.793], [7.06, 2.477, 19.466], [1.46, 0.662, 22.262], [9.928, 5.898, 19.045], [1.96, 2.569, 16.03], [9.114, 9.54, 15.108], [7.907, 5.984, 19.315], [0.345, 9.412, 21.981], [8.12, 5.914, 21.793], [3.816, 0.554, 18.842], [1.641, 3.963, 20.166], [5.175, 9.899, 17.044], [1.454, 7.661, 22.258], [8.483, 3.197, 16.661], [4.831, 1.59, 17.306], [10.413, 3.736, 16.614], [2.828, 0.667, 23.737], [3.417, 9.428, 16.102], [0.022, 7.656, 23.792], [0.372, 4.056, 18.593], [5.264, 7.662, 23.795], [1.409, 7.894, 20.039], [3.524, 7.454, 15.684], [8.082, 0.662, 23.755], [3.529, 5.42, 16.4], [4.119, 2.412, 23.366], [10.067, 7.789, 16.871], [2.867, 5.909, 21.775], [1.694, 0.714, 20.177], [1.456, 4.16, 22.259], [2.873, 9.423, 21.777], [0.562, 1.021, 16.507], [5.6, 9.415, 21.985], [2.944, 2.295, 19.716], [4.023, 3.334, 16.568], [2.825, 4.163, 23.733], [9.376, 2.408, 23.376], [0.339, 5.909, 21.976], [7.648, 4.887, 17.453], [8.079, 7.663, 23.75], [6.71, 4.163, 22.275], [0.021, 4.159, 23.794], [4.268, 8.249, 19.607], [2.872, 2.41, 21.776], [4.585, 9.719, 14.12], [2.825, 7.664, 23.727], [6.759, 0.613, 20.033], [2.67, 9.502, 19.625], [1.221, 2.056, 14.159], [9.374, 5.908, 23.375], [7.33, 7.45, 17.952], [8.078, 4.161, 23.749], [8.128, 9.42, 21.794], [0.043, 0.477, 14.829], [0.026, 0.659, 23.797], [9.011, 3.028, 18.74], [6.714, 0.663, 22.279], [6.552, 7.298, 20.204], [5.598, 2.412, 21.986], [6.709, 7.663, 22.276], [9.557, 4.333, 13.389], [4.66, 6.357, 19.91], [9.027, 2.017, 14.871], [1.292, 3.962, 13.075], [1.554, 9.358, 14.729], [5.274, 3.934, 13.634], [6.9, 2.013, 17.431], [6.581, 6.279, 16.525], [8.242, 6.245, 13.152], [4.841, 5.909, 17.952], [1.832, 5.618, 17.732], [6.351, 7.311, 13.033], [2.888, 5.669, 9.94], [4.258, 7.549, 13.494], [5.12, 5.57, 15.074], [1.874, 2.719, 18.078], [6.674, 8.723, 11.488], [8.163, 1.508, 9.962], [2.299, 4.424, 15.063], [10.263, 7.372, 14.222], [6.164, 9.183, 18.978]]}, "structure_after_r2SCAN": {"cell_angstrom": [10.5, 10.5, 29.0], "elements": "O O O Si O Si O Si O O O Si Si O Si O Si O O Si O O O Si Si O O O Si Si O Si O Si O Si O Si O Si O O Si O Si O O O O Si O O O O O O O O O O Si O Si O Si O O O O O Si O Hf Hf O Hf O O O O O O Hf O Hf Hf O Hf O Hf O O O O O Hf Hf Hf O O Hf O Hf O O O O Hf Hf O O O Hf O O O Hf O O Hf O O O Hf O O O O O O Hf O Hf O O O Hf O O Hf O O Hf O Sc O Y O Y O Sc Y O O O O Y O O Y O O O Y", "tags": "11101001101000111110100100000011100101010110010010110101001111001000111022211212212212111122111211121212112121212212112221222121211121221212122111111111111111111111", "positions_angstrom": [[4.35, 8.834, 11.453], [5.127, 4.034, 10.061], [4.583, 0.34, 9.769], [3.048, 6.274, 8.433], [6.08, 6.447, 10.113], [3.704, 4.766, 5.968], [3.866, 1.414, 7.479], [1.105, 8.419, 13.549], [0.451, 9.352, 12.358], [5.513, 8.206, 5.354], [6.667, 4.82, 12.085], [8.765, 9.824, 6.286], [5.03, 0.634, 8.295], [2.208, 0.648, 5.53], [3.617, 10.138, 10.84], [2.591, 3.131, 9.731], [5.704, 7.521, 8.91], [8.863, 7.844, 11.534], [8.621, 10.331, 11.742], [8.962, 6.721, 6.477], [3.483, 4.292, 12.09], [8.94, 5.704, 7.757], [10.147, 10.12, 5.442], [4.922, 0.693, 13.073], [7.987, 1.631, 8.273], [7.657, 6.452, 5.507], [0.04, 3.918, 8.914], [5.44, 9.821, 7.404], [5.764, 9.775, 5.797], [8.961, 4.293, 8.554], [3.318, 1.25, 15.924], [9.74, 9.182, 11.304], [0.71, 1.383, 9.173], [3.611, 1.467, 5.878], [2.461, 5.691, 5.365], [3.54, 4.24, 10.447], [8.666, 0.412, 7.476], [7.784, 1.204, 11.449], [1.766, 6.825, 7.612], [0.971, 10.289, 9.105], [6.324, 6.992, 7.551], [7.864, 4.469, 9.768], [8.577, 3.331, 13.651], [6.371, 1.542, 8.346], [6.106, 6.777, 5.945], [8.04, 7.349, 15.123], [8.414, 3.063, 7.624], [5.112, 5.533, 5.542], [2.228, 9.894, 10.059], [1.471, 6.856, 6.003], [6.465, 8.817, 9.4], [10.228, 9.476, 9.799], [4.819, 0.511, 5.202], [6.291, 0.595, 11.982], [8.879, 8.308, 6.882], [8.091, 2.436, 12.406], [3.632, 4.993, 7.589], [3.628, 3.132, 5.556], [2.14, 7.335, 13.034], [0.571, 3.066, 11.339], [9.328, 8.325, 15.339], [5.217, 1.985, 13.944], [1.202, 9.896, 5.948], [1.726, 8.403, 5.469], [6.457, 4.906, 10.479], [1.096, 9.805, 7.553], [4.09, 7.516, 8.632], [7.354, 10.024, 5.469], [7.468, 4.125, 14.602], [3.622, 0.735, 12.075], [0.961, 2.869, 9.817], [10.402, 6.494, 5.736], [4.214, 9.87, 23.136], [9.471, 9.866, 23.148], [5.361, 1.117, 23.57], [0.927, 7.703, 18.025], [5.009, 3.119, 18.836], [0.435, 2.865, 21.752], [6.856, 4.859, 19.898], [5.686, 6.369, 21.751], [5.357, 4.62, 23.566], [2.255, 9.259, 17.513], [4.21, 6.367, 23.136], [8.217, 2.866, 21.566], [7.113, 2.913, 19.264], [1.552, 1.117, 22.034], [9.996, 6.31, 18.843], [2.06, 2.854, 15.843], [9.156, 9.854, 14.888], [7.979, 6.392, 19.091], [0.438, 9.867, 21.753], [8.212, 6.369, 21.565], [3.922, 0.955, 18.642], [1.728, 4.384, 19.942], [5.284, 10.249, 16.861], [1.547, 8.116, 22.03], [8.556, 3.568, 16.498], [4.955, 1.918, 17.071], [10.479, 4.101, 16.431], [2.921, 1.122, 23.509], [3.532, 9.73, 15.927], [0.114, 8.112, 23.564], [0.45, 4.487, 18.378], [5.356, 8.118, 23.567], [1.47, 8.338, 19.837], [3.583, 7.729, 15.601], [8.175, 1.118, 23.527], [3.566, 5.733, 16.275], [4.211, 2.867, 23.138], [10.029, 8.248, 16.782], [2.96, 6.364, 21.547], [1.783, 1.158, 19.942], [1.548, 4.615, 22.031], [2.966, 9.878, 21.549], [0.662, 1.321, 16.394], [5.692, 9.87, 21.757], [3.04, 2.714, 19.491], [4.222, 3.631, 16.197], [2.917, 4.619, 23.505], [9.469, 2.863, 23.148], [0.432, 6.364, 21.748], [7.693, 5.278, 17.258], [8.172, 8.118, 23.522], [6.802, 4.618, 22.048], [0.114, 4.614, 23.566], [4.355, 8.673, 19.389], [2.964, 2.865, 21.548], [4.684, 9.868, 14.031], [2.918, 8.119, 23.499], [6.831, 1.058, 19.841], [2.755, 9.928, 19.403], [1.276, 2.325, 14.02], [9.466, 6.364, 23.147], [7.352, 7.845, 17.742], [8.171, 4.617, 23.522], [8.221, 9.875, 21.566], [0.138, 0.756, 14.723], [0.118, 1.114, 23.569], [9.083, 3.474, 18.574], [6.806, 1.119, 22.051], [6.644, 7.73, 19.992], [5.691, 2.868, 21.758], [6.801, 8.118, 22.048], [9.578, 4.527, 13.225], [4.751, 6.794, 19.735], [9.11, 2.293, 14.794], [1.321, 4.245, 12.946], [1.626, 9.611, 14.582], [5.222, 4.088, 13.694], [7.01, 2.362, 17.253], [6.574, 6.657, 16.369], [8.211, 6.371, 13.103], [4.878, 6.226, 17.809], [1.861, 6.052, 17.519], [6.36, 7.425, 12.92], [2.873, 5.663, 9.933], [4.287, 7.673, 13.419], [5.153, 5.898, 14.933], [2.036, 3.209, 17.837], [6.696, 8.849, 11.429], [8.213, 1.56, 9.93], [2.364, 4.712, 14.91], [10.325, 7.597, 14.206], [6.279, 9.61, 18.799]]}, "run_times": ["melt and quench of 2 cells with the learned potential PET-MAD, 64 runs (164 atoms): 2,374 to 6,176 s each on 4 vCPUs (AMD EPYC, Intel Xeon).", "r²SCAN relaxation, 128 runs (164 atoms): 116 to 1,543 s each on 16 vCPUs (AMD EPYC, Intel Xeon).", "HSE06 single point, 4 runs (164 atoms): 417 to 856 s each on 16 vCPUs (AMD EPYC, Intel Xeon)."]}